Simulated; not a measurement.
{"formula": "Hf2ZnAs", "space_group": "P2_1/m", "property": "electric field gradients and quadrupole couplings", "method": {"name": "r²SCAN", "program": "dft", "known_error": "In our tests on 74 crystals, 83 quadrupole couplings of various elements lay typically 10% from the measured ones, and within 25% four times in five, though small ones can be far off."}, "notes": ["The gradients are for atoms at rest. Vzz is the tensor's principal value of largest size. A coupling is the size of eQVzz/h, for the isotope's tabulated quadrupole moment Q (Stone, IAEA, INDC(NDS)-0833, 2021). A site's number counts its element's sites in the structure's order.", "Spin–orbit coupling is left out, which can move the gradients at and beside Hf. In our tests it moved some heavy elements' by next to nothing, and Bi's in Bi₂Se₃ by over half."], "caution": "Some of these results are doubtful; see the notes after them.", "values": {"sites": {"Hf1": {"Vzz_1e21_V_per_m2": -4.74, "asymmetry": 0.8, "isotope": "177Hf", "quadrupole_coupling_size_MHz": 387, "highest_NQR_line_MHz": 77.2}, "Hf2": {"Vzz_1e21_V_per_m2": 6.61, "asymmetry": 0.75, "isotope": "177Hf", "quadrupole_coupling_size_MHz": 538, "highest_NQR_line_MHz": 108}, "Zn": {"Vzz_1e21_V_per_m2": -5.25, "asymmetry": 0.46, "isotope": "67Zn", "quadrupole_coupling_size_MHz": 15.5, "highest_NQR_line_MHz": 4.47}, "As": {"Vzz_1e21_V_per_m2": 4.58, "asymmetry": 0.52, "Vzz_axis": "towards a neighbouring Hf", "isotope": "75As", "quadrupole_coupling_size_MHz": 34.5, "highest_NQR_line_MHz": 18.0}}}, "structure": {"cell": {"a": 5.344, "b": 3.742, "c": 7.618, "beta": 110.38}, "sites": [["Hf", "2e", 0.207, 0.25, 0.4306], ["Hf", "2e", 0.2113, 0.25, 0.9241], ["Zn", "2e", 0.6772, 0.25, 0.7941], ["As", "2e", 0.6597, 0.25, 0.2925]], "relaxed_in": "r²SCAN", "starting_structure": "a calculated one from the Alexandria database"}, "ground_state": {"method": "r²SCAN", "program": "dft", "energy_above_hull_meV_per_atom": 62, "magnetic_order": "none"}, "notes_on_the_results": {"notes": ["By Löwdin's projections, As's p orbital along the axis of Vzz holds 1.29 electrons, and the two across it 1.32 each on average. These counts move charge from anions to cations, so they compare only between sites with like neighbours, and to about 0.03 electron. In our tests an imbalance of under 0.2 electron followed the gradient poorly.", "At Hf1, Hf2 and Zn, a coarser mesh of k-points may change the gradient by up to a quarter, or by 0.04 × 10²¹ V/m² where it is small."]}, "run_times": {"this_property": ["r²SCAN single point with electric field gradients, 2 runs (8 atoms): 25 s (1,296 k-points) and 56 s (2,688 k-points) on 16 vCPUs (AMD EPYC).", "r²SCAN single point (8 atoms, 630 k-points): 30 s on 16 vCPUs (AMD EPYC).", "Together these used 30 vCPU-minutes."]}}